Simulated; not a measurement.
{"formula": "SnPO3F", "space_group": "P2_1/c", "property": "point defect", "of": {"defect": "F vacancy"}, "method": {"name": "DD-RSH-CAM supercell at one k-point, with the atoms held where r²SCAN+rVV10 left them after a search in PBEsol, and corrected for its size", "program": "VASP 6.6.1, with our DFT code for the band gap and the permittivities, and pydefect 0.10.1 for the correction", "known_error": "Seven anion vacancies' levels were 0.2 eV from measured ones on average."}, "notes": ["Charges from +1 to −1 were calculated, in a supercell of 96 atoms whose images lie 10.3 Å apart. There, at one mean-value k-point, away from Γ, VASP relaxed five defect structures with PBEsol, and then, with r²SCAN+rVV10, the best at each charge that the defect held. A relaxation stops, often at its first step in the second functional, once it is predicted to gain under 4 meV more in the first or 8 meV in the second, and that gain is counted. One that runs out of steps may have up to 50 meV left. The size correction (after Kumagai and Oba) uses a static permittivity of 7.8 to 8.9 by axis.", "In our tests on nine oxides of Zn, Cd or main-group metals, DD-RSH-CAM's gap was always wider than the measured one, by 0.7 eV on average. So this gap may be too wide, and levels may lie nearer one edge or both than is given.", "The remaining notes are on the crystal's structure and ground state.", "The gap in r²SCAN+rVV10 is typically 20 to 30% too narrow, by our tests."], "caution": "Some of these results are doubtful; see the notes after them.", "structure": {"cell": {"a": 4.623, "b": 12.443, "c": 6.099, "beta": 98.1}, "sites": [["Sn", "4e", 0.0289, 0.1249, 0.2655], ["P", "4e", 0.4029, 0.6483, 0.8419], ["O", "4e", 0.2132, 0.7302, 0.7071], ["O", "4e", 0.2401, 0.5752, 0.9829], ["O", "4e", 0.3138, 0.1948, 0.5387], ["F", "4e", 0.4998, 0.5718, 0.6614]], "relaxed_in": "r²SCAN+rVV10", "starting_structure": "a calculated one from the Materials Project"}, "values": {"host_band_gap_eV": 5.89, "stable_charges": [1, -1], "transition_levels": [{"charges": "+1/-1", "above_valence_band_eV": 3.7, "below_conduction_band_eV": 2.18}]}, "ground_state": {"method": "r²SCAN+rVV10", "program": "our DFT code", "energy_above_hull_meV_per_atom": 0, "magnetic_order": "none"}, "notes_on_the_results": {"notes": ["VASP then ran DD-RSH-CAM on three of the defect's structures and on the perfect cell, with the atoms held. Those are the states that were stable in r²SCAN or might become so, and the hybrid hasn't tested any other charge. The valence-band top is the perfect cell's highest level, moved by r²SCAN's step from its k-point to the true top, and the gap of 5.9 eV is DD-RSH-CAM's by our DFT code. These values leave out spin–orbit coupling, which narrows the ground state's gap by 0.02 eV. DD-RSH-CAM's share of exact exchange falls from 100% at short range to 32% at long range, which is the inverse of the crystal's electronic permittivity, and is half way between at 0.4 Å.", "As the Fermi level rises through the gap, the defect's charge goes from +1 to −1. (+1/−1) lies 3.70 eV above the valence-band top and 2.18 eV below the conduction-band bottom. It takes more than one electron at once (negative U), and there the charge 0 lies 0.44 eV higher.", "Counting from the valence-band top, the study from r²SCAN+rVV10's energies, in HSE06's gap of 4.5 eV, has (+1/−1) at 2.54 eV. That puts (+1/−1) 1.91 eV below HSE06's conduction-band bottom.", "At a charge of +1, its nearest P (at first 1.57 Å away) moves about 0.95 Å outwards. At a charge of −1, its nearest P (at first 1.57 Å away) moves about 0.45 Å inwards.", "At a charge of +1, DD-RSH-CAM leaves a force of 1.1 eV/Å, net of any in the perfect cell, on an atom, so that state might gain up to some tenths of an eV by relaxing."]}, "run_times": {"this_property": ["Our DFT code, r²SCAN DFPT permittivity and Born charges with their ground state (24 atoms, 24 k-points, further k-points of its own for the field's response): 15 s on 16 vCPUs (AMD EPYC).", "Our DFT code, RPA@r²SCAN dielectric matrix at one q-point with its ground state (24 atoms, 3 k-points, 1,449 empty bands, 150 eV screening cutoff): 50 s on 16 vCPUs (AMD EPYC).", "Our DFT code, DD-RSH-CAM single point (24 atoms, 18 k-points): 1.8 min on 16 vCPUs (AMD EPYC).", "Our DFT code, DD-RSH-CAM's screened stand-in single point with band energies (24 atoms, 18 k-points, bands at 1 k-point): 86 s on 16 vCPUs (AMD EPYC).", "Our DFT code, r²SCAN single point (24 atoms, 24 k-points): 14 s on 4 vCPUs (AMD EPYC).", "Our DFT code, r²SCAN single point (24 atoms, 112 k-points): 11 s on 16 vCPUs (AMD EPYC).", "Our DFT code, r²SCAN single point with band energies, 3 runs (24 atoms): from 7 s (24 k-points, bands at 24 k-points) to 13 s (56 k-points, bands at 4 k-points) on 16 vCPUs (AMD EPYC), summing to 33 s.", "Our DFT code, HSE06 single point with band energies (24 atoms, 18 k-points, bands at 1 k-point): 2.1 min on 16 vCPUs (AMD EPYC).", "Our DFT code, r²SCAN DFPT Γ-point phonons, permittivity and Born charges with their ground state (24 atoms, 24 k-points, further k-points of its own for the field's response): 65 s on 16 vCPUs (AMD EPYC).", "pydefect, finite-size charge corrections, 6 runs: 2 to 3 s each on 4 vCPUs (AMD EPYC), summing to 16 s.", "Its runs, timed or not, include those on the perfect crystal, and the semilocal search for the defect's structures."]}}